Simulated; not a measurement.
{"formula": "RbGe", "space_group": "P-43n", "property": "Bader charges", "method": {"name": "r²SCAN, with Bader's analysis of the density", "program": "our DFT code", "known_error": "In our tests on over 100 crystals, our DFT code's and VASP's mean charges of an element differed by 0.01 e in the median, and by about 0.3 e at most, in perchlorates, where our DFT code's match a calculation with all the electrons."}, "notes": ["A Bader charge is not an oxidation state: in a salt it's usually smaller, and in an alloy it also counts how the atoms share the space.", "Our own script averages the atoms' charges, and gives any maximum of the density on a bond between two like atoms of a non-metal or metalloid to those atoms.", "The remaining notes are on the crystal's structure and ground state.", "The gap in r²SCAN is typically 20 to 30% too narrow, by our tests."], "values": {"mean_charges_e": {"Rb": 0.73, "Ge": -0.73}, "mean_basin_volumes_Å3": {"Rb": 32.5, "Ge": 39.9}}, "structure": {"cell": {"a": 13.243}, "sites": [["Rb", "8e", 0.1667, 0.1667, 0.1667], ["Rb", "24i", 0.0649, 0.1399, 0.6635], ["Ge", "8e", 0.4316, 0.4316, 0.4316], ["Ge", "24i", 0.0629, 0.4254, 0.6825]], "relaxed_in": "r²SCAN", "starting_structure": "a measured one from the Crystallography Open Database"}, "ground_state": {"method": "r²SCAN", "program": "our DFT code", "energy_above_hull_meV_per_atom": 0, "magnetic_order": "none"}, "run_times": {"this_property": ["Our DFT code, r²SCAN single point with Bader charges (64 atoms, 3×3×3 k-mesh): 96 s on 16 vCPUs (Intel Xeon)."]}}